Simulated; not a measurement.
{"material": "amorphous Hf₈₀Si₂₀ oxynitride with 48% N", "family": "amorphous high-κ oxides", "design": {"base": "Hf", "second": "Si", "second_percent": 20, "third": null, "third_percent": 0, "fourth": null, "fourth_percent": 0, "nitrogen": 48}, "nominal_atomic_percent": {"Hf": 30.62, "N": 29.63, "O": 32.1, "Si": 7.65}, "method": "One cell of this glass, which learned potentials quenched from the melt and DFT then relaxed. One cell's values scatter about the glass's. Springs kept the hot anions from pairing. So fast a quench leaves more disorder than a real glass has, and the composition may really crystallise or unmix. VASP then calculated the cells in r²SCAN+rVV10 at one k-point, without spin. A cell counts as relaxed if no force is over 0.15 eV/Å. A learned potential proposes how the ions follow a strain or a field, and directions in which it slides are pinned. That can leave one cell's modulus a fifth too high. The moduli are Voigt's averages, an upper bound. Neighbours are counted within 1.32 times the cation's usual distance to its three nearest anions, and their means are over the cations. The mean bond length averages each kind of bond's median. The formation energy is from the elements' crystals and molecules, whose runs had their own cutoff and k-meshes, with no correction. The electrons' responses are plain r²SCAN's. The spectrum is of independent electrons on a finer mesh, with the empty bands raised by HSE06's shift. Tauc's line is fitted where α is 30,000 to 200,000 per cm, and no gap is given where it ends well below the cells' lowest transitions. The index is at 633 nm, from ε∞ in a finite field, with that spectrum's dispersion.", "check_against_measurements": {"summary": "Against measurements on dense films and bulk glasses of oxides and oxynitrides, this method's mean error, and its root-mean-square error in a change, were: density 1% low and 5% (45 cases); Young's modulus 18% low and 21% (29 cases); index 1% high and 3% (34 cases); dielectric constant κ 3% low and 37% (76 cases); Tauc gap 13% low and 23% (31 cases, and 1 with no value). Over amorphous materials of all sorts, they were 1% high and 2% for 50 bond lengths, and 1% high and 13% for 53 coordination numbers. No formation energy or thermal conductivity was compared.", "properties": {"density": {"bar": "met", "least_change_taken_as_resolved": "12%"}, "Young's modulus": {"bar": "missed, with an error in a change of 21% (23% among films), against a bar of 11% and 64% for predicting no change", "least_change_taken_as_resolved": "26%"}, "refractive index": {"bar": "missed, with an error in a change of 4.1% among films, against a bar of 3.5% and 19% for predicting no change", "least_change_taken_as_resolved": "7%"}, "dielectric constant κ": {"bar": "missed, with an error in a change of 37% (45% among films), against a bar of 15% and 90% for predicting no change", "least_change_taken_as_resolved": "57%"}, "Tauc gap": {"bar": "missed, with an error in a change of 23%, against a bar of 9% and 39% for predicting no change", "least_change_taken_as_resolved": "26%"}, "mean bond length": {"bar": "missed, with an error in a change of 2.7% among films, against a bar of 2% and 22% for predicting no change", "least_change_taken_as_resolved": "4%"}, "mean coordination number": {"bar": "missed, with an error in a change of 13% (15% among films), against a bar of 10% and 69% for predicting no change", "least_change_taken_as_resolved": "17%"}}}, "atoms_in_the_cell": {"Hf": 31, "N": 30, "O": 33, "Si": 8}, "density_g_per_cm3": 8.969, "youngs_modulus_gpa": 184.916, "mean_coordination": 5.744, "mean_bond_length_angstrom": 2.087, "formation_energy_ev_per_atom": -2.614, "bulk_modulus_gpa": 164.694, "shear_modulus_gpa": 70.424, "failures": [], "structure_from_the_learned_potential": {"cubic_cell_side_angstrom": 10.756, "positions_angstrom": {"Hf": [[1.682, 5.319, 6.15], [5.052, 4.952, 4.003], [3.094, 7.728, 4.395], [0.779, 0.564, 6.509], [3.937, 7.694, 10.052], [4.293, 4.346, 9.194], [6.856, 2.677, 4.924], [2.526, 0.698, 3.779], [1.19, 8.128, 8.336], [1.271, 2.942, 8.415], [8.496, 5.785, 5.164], [5.115, 6.605, 6.723], [3.72, 2.175, 6.473], [6.35, 9.967, 0.646], [8.905, 8.349, 7.766], [10.02, 10.271, 2.079], [6.788, 6.131, 10.022], [9.574, 0.114, 9.475], [9.268, 2.983, 10.72], [5.647, 10.658, 3.62], [5.354, 2.525, 1.676], [3.501, 9.76, 6.68], [9.31, 7.898, 0.249], [10.366, 3.148, 3.729], [3.659, 0.204, 9.643], [6.439, 1.247, 8.572], [8.119, 5.003, 2.139], [1.044, 5.441, 10.53], [0.409, 6.537, 2.576], [0.082, 8.675, 5.189], [9.426, 2.8, 6.905]], "N": [[10.354, 4.171, 9.419], [7.188, 2.702, 7.057], [9.568, 9.794, 4.082], [7.831, 10.084, 8.426], [10.614, 9.465, 7.073], [1.628, 5.104, 1.637], [10.005, 1.503, 5.407], [8.674, 6.713, 9.181], [0.457, 3.746, 6.724], [6.571, 3.778, 2.916], [1.457, 2.352, 2.46], [3.658, 5.886, 5.281], [0.395, 6.31, 7.802], [6.03, 8.349, 9.842], [7.249, 0.707, 4.71], [3.747, 9.431, 0.507], [5.194, 10.378, 7.866], [6.468, 5.173, 5.728], [8.705, 4.891, 7.184], [5.494, 0.75, 10.348], [10.336, 8.285, 1.946], [10.476, 1.487, 8.199], [9.7, 5.39, 3.542], [10.448, 1.172, 0.428], [10.341, 8.893, 9.557], [1.502, 10.53, 1.994], [6.313, 9.057, 2.544], [1.774, 9.966, 5.094], [2.515, 0.904, 7.713], [6.074, 5.159, 8.347]], "O": [[4.759, 2.466, 8.274], [1.902, 7.207, 10.143], [8.103, 1.714, 9.746], [2.241, 7.955, 6.524], [4.895, 3.102, 5.091], [4.255, 0.444, 5.304], [2.254, 7.829, 2.418], [9.353, 1.337, 3.021], [3.688, 9.581, 3.264], [8.674, 3.578, 4.907], [9.478, 3.496, 1.879], [7.251, 6.839, 1.26], [2.934, 3.958, 7.263], [10.04, 6.022, 0.767], [3.818, 3.899, 2.708], [4.644, 8.398, 5.638], [3.852, 6.516, 8.255], [4.792, 5.982, 10.623], [7.281, 6.526, 3.646], [4.234, 1.271, 2.81], [2.329, 4.131, 9.742], [2.362, 1.433, 10.613], [4.88, 6.792, 2.984], [8.447, 9.847, 0.593], [3.027, 9.144, 8.695], [6.525, 0.85, 2.008], [7.748, 4.471, 0.147], [2.053, 1.925, 5.275], [1.452, 4.273, 4.164], [9.177, 7.498, 5.895], [1.102, 6.92, 4.567], [6.714, 7.969, 7.286], [4.972, 3.423, 0.013]], "Si": [[6.333, 9.193, 8.352], [8.94, 0.554, 4.439], [6.362, 7.425, 2.624], [7.042, 4.416, 7.213], [2.178, 3.914, 2.683], [9.735, 5.514, 8.402], [1.288, 1.28, 1.078], [2.759, 9.305, 1.871]]}}, "structure_relaxed_by_dft": {"cubic_cell_side_angstrom": 10.748, "positions_angstrom": {"Hf": [[1.678, 5.335, 6.117], [5.021, 4.946, 3.959], [3.083, 7.762, 4.407], [0.774, 0.542, 6.484], [3.928, 7.696, 10.06], [4.257, 4.334, 9.179], [6.832, 2.702, 4.892], [2.541, 0.704, 3.78], [1.204, 8.113, 8.352], [1.251, 2.964, 8.373], [8.495, 5.764, 5.161], [5.103, 6.599, 6.714], [3.709, 2.192, 6.457], [6.343, 9.961, 0.669], [8.905, 8.323, 7.752], [10.001, 10.272, 2.067], [6.762, 6.108, 10.015], [9.587, 0.103, 9.426], [9.247, 2.97, 10.721], [5.648, 10.637, 3.657], [5.371, 2.469, 1.62], [3.504, 9.761, 6.708], [9.283, 7.877, 0.279], [10.37, 3.144, 3.732], [3.671, 0.24, 9.642], [6.441, 1.256, 8.57], [8.141, 5.004, 2.126], [1.023, 5.439, 10.512], [0.436, 6.518, 2.59], [0.043, 8.667, 5.164], [9.384, 2.785, 6.885]], "N": [[10.328, 4.168, 9.417], [7.153, 2.706, 7.058], [9.543, 9.798, 4.085], [7.836, 10.067, 8.421], [10.599, 9.463, 7.074], [1.628, 5.087, 1.615], [10.013, 1.514, 5.376], [8.653, 6.701, 9.193], [0.438, 3.761, 6.688], [6.579, 3.767, 2.894], [1.458, 2.336, 2.462], [3.658, 5.906, 5.263], [0.364, 6.314, 7.811], [6.032, 8.338, 9.842], [7.237, 0.727, 4.748], [3.799, 9.45, 0.524], [5.195, 10.377, 7.9], [6.451, 5.169, 5.703], [8.673, 4.892, 7.192], [5.505, 0.812, 10.399], [10.324, 8.275, 1.976], [10.48, 1.498, 8.165], [9.739, 5.344, 3.566], [10.45, 1.15, 0.415], [10.312, 8.854, 9.534], [1.519, 10.511, 1.983], [6.352, 9.051, 2.574], [1.788, 9.931, 5.084], [2.522, 0.872, 7.689], [6.032, 5.149, 8.328]], "O": [[4.717, 2.434, 8.291], [1.894, 7.208, 10.16], [8.116, 1.692, 9.72], [2.25, 7.959, 6.552], [4.871, 3.116, 5.075], [4.249, 0.454, 5.313], [2.268, 7.826, 2.426], [9.332, 1.335, 3.003], [3.702, 9.585, 3.268], [8.656, 3.58, 4.915], [9.477, 3.479, 1.88], [7.251, 6.845, 1.238], [2.922, 3.972, 7.245], [10.025, 6.014, 0.809], [3.821, 3.877, 2.681], [4.643, 8.413, 5.637], [3.835, 6.532, 8.251], [4.778, 5.98, 10.598], [7.34, 6.511, 3.612], [4.261, 1.279, 2.829], [2.294, 4.133, 9.72], [2.371, 1.444, 10.616], [4.91, 6.772, 2.951], [8.455, 9.827, 0.59], [3.034, 9.149, 8.724], [6.544, 0.812, 2.036], [7.736, 4.446, 0.139], [2.049, 1.928, 5.269], [1.485, 4.282, 4.146], [9.178, 7.483, 5.885], [1.101, 6.926, 4.586], [6.702, 7.962, 7.275], [4.934, 3.455, 0.015]], "Si": [[6.338, 9.182, 8.355], [8.92, 0.57, 4.433], [6.388, 7.416, 2.622], [7.013, 4.42, 7.196], [2.185, 3.899, 2.656], [9.697, 5.506, 8.414], [1.288, 1.267, 1.079], [2.786, 9.301, 1.868]]}}, "run_times": ["melt and quench on the learned potential PET-MAD-S 1.6 (with VASP's single points, to correct its pressure), 6 runs (99 to 102 atoms): 3,914 to 8,145 s each on 4 vCPUs (AMD EPYC, Intel Xeon).", "r²SCAN+rVV10 relaxation in VASP, 6 runs (99 to 102 atoms): 316 to 961 s each on 16 vCPUs (AMD EPYC, Intel Xeon).", "r²SCAN response to a field in VASP, 4 runs (99 to 102 atoms): 1,296 to 3,538 s each on 16 vCPUs (AMD EPYC).", "r²SCAN+rVV10 force constants in VASP, 4 runs (99 to 102 atoms): 484 to 771 s each on 16 vCPUs (AMD EPYC, Intel Xeon).", "r²SCAN+rVV10 elastic constants in VASP, 6 runs (99 to 102 atoms): 747 to 1,681 s each on 16 vCPUs (AMD EPYC, Intel Xeon).", "HSE06 levels in VASP, 4 runs (99 to 102 atoms): 194 to 313 s each on 16 vCPUs (AMD EPYC).", "r²SCAN optical spectrum in VASP, 4 runs (99 to 102 atoms): 438 to 813 s each on 16 vCPUs (AMD EPYC, Intel Xeon)."]}